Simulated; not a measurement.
{"property": "core-level binding energies and their shifts (XPS)", "surface": "amorphous Al₂O₃ with 7.2 F per nm²", "species": "BF3 (boron trifluoride), adsorbed whole. Its B is bonded to 1 O of the surface; 2 of its F are each bonded to 1 Al of the surface. Within the slab 1 Al–O and 1 Al–F bonds opened.", "structure_from": "r²SCAN+rVV10 in our DFT code relaxed it, after a search with a learned potential. It's the lowest structure found in which the adsorbate stays whole, and its reactions, which may lead lower, weren't searched for. In that functional it lies at -1.46 eV from the clean slab and the free adsorbate.", "series": ["Core levels after adsorption of the compounds MF3 on amorphous Al₂O₃ with 7.2 F per nm², changing the central atom M"], "slab": "The slab was cut from a glass that the learned potential PET-MAD-S 1.6 quenched from the melt, and that r²SCAN+rVV10 relaxed to zero stress. Its lower part is held, and carries three split water molecules. That potential placed the water, and annealed the slab, and r²SCAN+rVV10 then chose among several forms. The top's F atoms took the places of the hydroxyls from four split water molecules. Here its cell has 36 Al, 53 O, 11 F, 6 H and B in all, on 1.11 nm², which makes 0.90 of the added species per nm². This is one patch of 1.1 nm² of one glass, whose sites differ from each other and from other patches'. The clean face is metastable, as a rearranged form of a slab of 103 atoms lies about 1.2 eV lower in r²SCAN+rVV10.", "definition": "A binding energy is the energy that takes one electron out of that atom's core shell, with the other electrons relaxed and the nuclei held, as in the main line of an X-ray photoelectron spectrum (XPS). It counts from the clean face's vacuum level, with the substrate's own lines held where they are on the clean face, as spectra are aligned in practice. A measured spectrum counts from the sample's Fermi level, and so lies several eV lower, so it's the distances between the lines here, the substrate's included, that compare with one. A shift is this line less the other, so that a positive one is a higher binding energy. Its initial-state part is the change in the depth of the shell's Kohn–Sham level without a hole, and its final-state part is the rest, which is negative where the hole is better screened. Satellites, multiplets and vibrations are left out.", "method": "Plane-wave PAW DFT in VASP 6.6.1, in r²SCAN, HSE06 and PBEsol, all on that one structure, with a cutoff of 450 eV, real-space projectors, Gaussian smearing of 0.05 eV, the Γ point, and the Coulomb kernel cut off across the vacuum. The PAW files are Al_GW, O, F, H and B. Each energy is the difference of two self-consistent total energies, with and without the hole (ΔSCF). The hole is spherical and has no spin, and the rest of the core is frozen. The runs have no spin. The electron leaves the slab. Our own classical correction turns the thin slab, with a hole in every cell, into a thick solid with one hole. It treats the hole as a charge in a layered dielectric (after Komsa and Pasquarello, Phys. Rev. Lett. 110, 095505, 2013), whose permittivity is the slab's own answer to a field in r²SCAN. With a hole the bands' fillings are held, with few or no empty bands, so VASP's warnings of too few bands and of their order are expected. The energy is minimised until a step gains under 3 meV, or for at most 16 steps (twice, if those still gain over 30), in PBEsol from the ground state's orbitals, and then in each other functional from the last one's. That aims at the state which grows out of the ground state, though where the hole pulls an empty level down, electrons can drift into it. Charges are Bader's, from critic2, and count the hole's own. They're only a rough guide to a shift, since a hole makes its atom's basin swell, and the border between two atoms of one element moves easily. So a species' gain of Bader electrons overstates what the hole draws from the slab, most of all where its atom is bonded to the surface. A bond here is a distance within about 0.4 Å of the sum of two covalent radii.", "scale": "The calculation gives only differences, so each functional is made to match one measured line of each element, which no shift depends on: B 1s at 199.98 eV in BCl3 gas (as given by Beach, 1985); F 1s at 694.31 eV in HF gas (as given by Beach, 1985); Al 2p3/2 at 72.7 eV from the Fermi level in aluminium (as given by Preobrajenski et al., 2021), with HSE06 made to match r²SCAN on AlCl3 gas instead; O 1s at 539.9 eV in H2O gas (as given by Ozaki et al., 2016). ", "known_errors": "Our lab check was on OH, water and small molecules on oxides, half of them on TiO₂. r²SCAN missed 14 measured shifts between two lines of one element in one sample by 0.30 eV on average, or 11% of their mean size (HSE06 by 0.31 eV and PBEsol by 0.29 eV), and by 1.1 at most, and had the right sign in 14 of the 14 of 0.2 eV or more. It missed 4 distances between lines of unlike elements by 0.34 eV on average, or 0.16% (HSE06 by 0.26 eV and PBEsol by 0.53 eV), and by 0.5 at most. That met our own marks. It had no case like this one, with such a species on this sort of substrate, so these values' errors may be larger. The scale of Al is set in a metallic crystal, and carries over to other materials less well. On such scales r²SCAN's binding energies of gases were off from measurements by -0.1 to +0.1 eV for Sn, -1.2 to -0.3 eV for Ti, -1.1 to -0.3 eV for Cr, +0.3 to +0.4 eV for Fe and +0.2 to +0.9 eV for Co (at most 0.3%), and no other element was tested. A distance between such a line and another element's has that error too, and shifts between like compounds should be surer. On the molecules by which we chose the PAW files, r²SCAN's shifts differed on average from those of all-electron PySCF, whose whole core relaxes, by 0.10 eV for B (3%; 5 molecules; 0.12 eV in the final-state part alone), 0.03 eV for F (3%; 8 molecules; 0.01 eV in the final-state part alone), 0.15 eV for Al (6%; 6 molecules; 0.09 eV in the final-state part alone) and 0.03 eV for O (2%; 8 molecules; 0.05 eV in the final-state part alone). In tests on a few insulators and semiconductors, a line moved by 0.03 eV on average and 0.16 at most with the holes twice as far apart, at the same coverage (21 holes, in PBEsol); by 0.03 eV on average and 0.10 at most with a thicker slab (9 holes, in PBEsol); by 0.01 eV on average and 0.08 at most with a finer k-mesh (15 holes, in PBEsol); by 0.03 eV on average and 0.13 at most with a cutoff of 600 eV and exact projectors (9 holes, in r²SCAN). Between our thin slabs of one compound, the distance of the substrate's own lines from each other varies by up to about 0.4 eV (0.7 in SrTiO₃). No shift of a surface species from a free molecule was checked against measurements, and such a one also has the error of the face's vacuum level. The lines are for this coverage, and include the field of the species in the other cells. In three PBEsol tests outside metals, a quarter of the coverage moved a line by 0.14 to 0.37 eV, or 14 to 27% of the species' change to the vacuum level. A line also depends on its structure: bonds 0.02 Å shorter moved one molecule's Hf 4f by 0.22 eV.", "not_calculated": "The lines of 1 further sort of atom in or beside the species.", "substrate": {"about": "Its own lines are of a hole on one atom near the clean slab's middle, which is only 5 Å under its outermost atoms, moved by their initial-state shifts to the mean of that element's atoms there.", "binding_energy_eV": {"Al 2p3/2": {"r²SCAN": 81.18, "HSE06": 81.2, "PBEsol": 80.92}, "O 1s": {"r²SCAN": 537.72, "HSE06": 537.72, "PBEsol": 537.74}}, "standard_deviation_of_those_atoms'_levels_in_r²SCAN_eV": {"Al": 0.41, "O": 0.36}, "electronic_permittivity_in_the_slab's_middle_in_r²SCAN": 2.7, "change_of_the_vacuum_level_from_the_clean_face's_in_r²SCAN_eV": 0.65}, "lines": [{"line": "B 1s", "atom": "B1", "which_is": "B in BF3, bonded to 3 F, and to O of the surface", "atoms_like_it_with_itself": 1, "bond_lengths_ang": {"F": [1.32, 1.45, 1.54], "surface O": [1.43]}, "height_over_the_clean_face's_outermost_heavy_atom_ang": -0.9, "binding_energy_eV": {"r²SCAN": 201.21, "HSE06": 201.14, "PBEsol": 201.02}, "shifts": [{"from": "free BF3's B bonded to 3 F", "eV": {"r²SCAN": -1.7, "HSE06": -1.71, "PBEsol": -1.73}, "initial-state_part_in_r²SCAN_eV": 0.36, "final-state_part_in_r²SCAN_eV": -2.06}], "in_r²SCAN": {"bader_charge_without_and_with_the_hole_e": [2.45, 2.28], "species'_gain_of_bader_electrons_with_the_hole": 0.49, "correction_for_the_hole's_images_already_included_eV": 2.82}}, {"line": "F 1s", "atom": "F2", "which_is": "F in BF3, bonded to B, and to Al of the surface", "atoms_like_it_with_itself": 2, "bond_lengths_ang": {"B": [1.45], "surface Al": [1.96]}, "height_over_the_clean_face's_outermost_heavy_atom_ang": -1.5, "binding_energy_eV": {"r²SCAN": 693.52, "HSE06": 693.46, "PBEsol": 693.4}, "shifts": [{"from": "free BF3's F bonded to B", "eV": {"r²SCAN": -1.29, "HSE06": -1.35, "PBEsol": -1.39}, "initial-state_part_in_r²SCAN_eV": 0.52, "final-state_part_in_r²SCAN_eV": -1.81}], "in_r²SCAN": {"bader_charge_without_and_with_the_hole_e": [-0.86, -0.05], "species'_gain_of_bader_electrons_with_the_hole": 0.15, "range_of_the_like_atoms'_initial-state_shifts_from_this_one_eV": [0.0, 0.26], "correction_for_the_hole's_images_already_included_eV": 2.75}}, {"line": "F 1s", "atom": "F3", "which_is": "F in BF3, bonded to B", "atoms_like_it_with_itself": 1, "bond_lengths_ang": {"B": [1.32]}, "height_over_the_clean_face's_outermost_heavy_atom_ang": 0.0, "binding_energy_eV": {"r²SCAN": 692.71, "HSE06": 692.67, "PBEsol": 692.65}, "shifts": [{"from": "free BF3's F bonded to B", "eV": {"r²SCAN": -2.1, "HSE06": -2.14, "PBEsol": -2.14}, "initial-state_part_in_r²SCAN_eV": -0.84, "final-state_part_in_r²SCAN_eV": -1.26}], "in_r²SCAN": {"bader_charge_without_and_with_the_hole_e": [-0.82, 0.01], "species'_gain_of_bader_electrons_with_the_hole": 0.14, "correction_for_the_hole's_images_already_included_eV": 2.92}}, {"line": "Al 2p3/2", "atom": "Al4", "which_is": "surface Al bonded to F and 4 O, and to F of the species", "atoms_like_it_with_itself": 1, "bond_lengths_ang": {"F": [1.79], "O": [1.8, 1.88, 1.89, 2.02], "species F": [1.96]}, "height_over_the_clean_face's_outermost_heavy_atom_ang": -3.3, "binding_energy_eV": {"r²SCAN": 81.57, "HSE06": 81.56, "PBEsol": 81.24}, "shifts": [{"from": "the substrate's own line", "eV": {"r²SCAN": 0.39, "HSE06": 0.36, "PBEsol": 0.31}, "initial-state_part_in_r²SCAN_eV": 0.23, "final-state_part_in_r²SCAN_eV": 0.16}], "in_r²SCAN": {"bader_charge_without_and_with_the_hole_e": [2.53, 3.02], "correction_for_the_hole's_images_already_included_eV": 2.54}}, {"line": "O 1s", "atom": "O5", "which_is": "surface O bonded to 2 Al, and to B of the species", "atoms_like_it_with_itself": 1, "bond_lengths_ang": {"Al": [1.83, 2.02], "species B": [1.43]}, "height_over_the_clean_face's_outermost_heavy_atom_ang": -2.0, "binding_energy_eV": {"r²SCAN": 538.52, "HSE06": 538.52, "PBEsol": 538.48}, "shifts": [{"from": "the substrate's own line", "eV": {"r²SCAN": 0.8, "HSE06": 0.8, "PBEsol": 0.74}, "initial-state_part_in_r²SCAN_eV": 0.21, "final-state_part_in_r²SCAN_eV": 0.59}], "in_r²SCAN": {"bader_charge_without_and_with_the_hole_e": [-1.64, -0.93], "correction_for_the_hole's_images_already_included_eV": 2.69}}, {"line": "F 1s", "atom": "F6", "which_is": "surface F bonded to Al", "atoms_like_it_with_itself": 1, "bond_lengths_ang": {"Al": [1.64]}, "height_over_the_clean_face's_outermost_heavy_atom_ang": 1.0, "binding_energy_eV": {"r²SCAN": 691.23, "HSE06": 691.18, "PBEsol": 691.2}, "in_r²SCAN": {"bader_charge_without_and_with_the_hole_e": [-0.84, 0.03], "correction_for_the_hole's_images_already_included_eV": 3.1}}, {"line": "Al 2p3/2", "atom": "Al7", "which_is": "surface Al bonded to 2 F and O, and to F of the species", "atoms_like_it_with_itself": 1, "bond_lengths_ang": {"F": [1.64, 1.66], "O": [1.77], "species F": [1.8]}, "height_over_the_clean_face's_outermost_heavy_atom_ang": -0.2, "binding_energy_eV": {"r²SCAN": 81.31, "HSE06": 81.34, "PBEsol": 81.07}, "shifts": [{"from": "the substrate's own line", "eV": {"r²SCAN": 0.13, "HSE06": 0.15, "PBEsol": 0.15}, "initial-state_part_in_r²SCAN_eV": -0.79, "final-state_part_in_r²SCAN_eV": 0.92}], "in_r²SCAN": {"bader_charge_without_and_with_the_hole_e": [2.51, 3.05], "correction_for_the_hole's_images_already_included_eV": 2.92}}], "agreement_of_the_functionals": {"shifts_whose_sign_they_agree_on": 6, "shifts_whose_sign_they_disagree_on": 0, "their_mean_span": "0.05 eV, or 5% of the shifts' mean size"}, "clean_face's_top_atoms'_binding_energies_in_r²SCAN_eV": ["F bonded to 2 Al, 0.0 Å deep: 692.31", "F bonded to 2 Al, 1.3 Å deep: 693.33", "Al bonded to 2 F and 2 O, 1.0 Å deep: 81.18", "Al bonded to 2 F and 2 O, 2.4 Å deep: 81.94", "O bonded to 3 Al, 2.1 Å deep: 537.58", "O bonded to 3 Al, 2.3 Å deep: 538.76", "F bonded to Al, 0.5 Å deep: 690.53", "F bonded to Al, 1.5 Å deep: 691.86", "Al bonded to 2 F and 3 O, 1.5 Å deep: 81.08", "Al bonded to F and 4 O, 2.0 Å deep: 82.10", "Al bonded to 4 O and 2 F, 2.7 Å deep: 81.97", "Al bonded to 4 O, 2.9 Å deep: 80.53", "Al bonded to 4 O, 2.7 Å deep: 81.53"], "structure": {"about": "In Å, with z along the outward normal. The atoms with lines are numbered, and the rest of the species and the slab's nearest atoms follow.", "cell_ang": [[10.363, 0.0, 0.0], [-0.074, 10.699, 0.0], [0.0, 0.0, 23.0]], "atoms": ["B1 0.00 0.00 0.00", "F2 1.25 0.44 -0.60", "F3 0.21 -0.95 0.90", "Al4 0.59 0.32 -2.44", "O5 -0.85 -0.20 -1.13", "F6 -1.67 3.49 1.92", "Al7 -0.71 3.03 0.66", "F -0.53 1.24 0.74", "F 0.88 3.48 0.64", "O -1.61 3.40 -0.81", "F 0.34 2.07 -2.20", "O 1.08 -1.40 -2.68", "Al -2.57 -0.58 -0.64", "O -0.51 0.38 -3.96", "O 2.36 0.61 -3.04", "F -2.51 -1.04 0.93", "Al 2.73 -1.14 -3.58", "O -3.52 0.80 -1.13", "Al -0.18 -2.39 -3.33", "Al 3.64 1.48 -2.23", "F 4.27 0.18 -1.22", "O -1.44 -3.03 -2.31", "Al 0.25 -0.29 -5.50", "F -1.42 5.93 -0.41", "Al -0.79 3.40 -2.50", "O 0.55 4.58 -1.82", "O -3.72 -1.61 -1.59", "Al -2.69 4.86 -1.12", "Al -2.18 0.99 -4.18", "O 2.03 -0.94 -5.28", "F 3.52 -2.21 -0.63", "F 1.14 -3.68 -1.09"]}, "run_times": ["the ground state of a slab in VASP, in PBEsol and then r²SCAN and then HSE06, with its answer to a field (107 atoms): 715 s on 16 vCPUs (AMD EPYC).", "a core hole of a slab in VASP, in PBEsol and then r²SCAN and then HSE06, 7 runs (107 atoms): 270 to 561 s each on 16 vCPUs (AMD EPYC, Intel Xeon)."]}